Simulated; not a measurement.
{"material": "amorphous SiO₂/largely crystalline HfO₂ with an oxide layer of 75% Yb and 25% Ba", "family": "dipole layers between amorphous silica and largely crystalline hafnia", "design": {"dopant": "Ba", "codopant": "Yb", "share": 75}, "added_cations_1e14_per_cm2": {"Ba": 1.81, "Yb": 5.44}, "method": "Learned potentials made this structure. NEP89 quenched the two films, and PET-MAD relaxed them, and then, with every mass set to 25 u, melted the middle of the stack at 5000 K, held it at 3200 K for 4.5 ps, cooled it to 1400 K in 9 ps and then to 100 K, and relaxed it. r²SCAN in VASP at 420 eV (PAW, Γ point, dipole correction) then relaxed it for up to 12 steps, towards 0.12 eV/Å. Atoms tagged 0 stayed where the potentials put them, and those tagged 2 moved as one body. A threshold shift is the vacuum step of a blank, which is the same stack with a layer of HfO₂, less this stack's. The learned potential is poor for open 4f shells, so it melted Lu in place of Yb, and only the DFT relaxation tells the two apart. There Yb is trivalent, with its 4f electrons held in the core, so their levels are left out of the gap. Our DFT code has no PAW file of Eu, Gd or Yb with 4f in the core, so VASP calculated these cells. The undoped ones are our DFT code's.", "check_against_measurements": "This method missed its check: for six elements, differences between mean shifts were 0.32 V off, where 0.25 was allowed and predicting no change gives 0.44. That supports a large change's direction, and not its size. The other quantities are unchecked. No measured shift was compared for Ba. No measured shift was compared for Yb.", "limits": "There is no silicon channel, gate metal or fixed charge, and the layer was put at the interface by hand. The potentials have no explicit long-range electrostatics. PET-MAD's energies favour large dipoles more than r²SCAN's do, so it probably exaggerates differences between layers. The slab's free faces can set its gap. The melt's height is fixed by an assumed volume for each oxide, which the added thickness mostly repeats.", "note": "This is one small glass. Its step scatters from glass to glass by 0.6 to 1.2 V, depending on the layer, so only the mean of many is a prediction. A state's shares are of its weight inside VASP's PAW spheres, and another division would give other shares.", "zero_of_the_shifts": "The blank only adds HfO₂ to HfO₂, which should shift nothing, yet its vacuum step lies 0.26 ± 0.05 V from that of the stack with no layer, for an unknown cause. So the zero of these shifts is unsure by about that much, and those from the blank were mostly more negative than the measured ones.", "threshold_shift_of_all_cells_V": {"mean": -0.688, "standard_error": 0.084, "cells": 128, "mean_from_the_stack_with_no_layer": -0.423}, "r2SCAN": {"vacuum_step_hafnia_less_silica_eV": 0.15, "slab_gap_eV": 3.57, "highest_filled_state_shares": {"O": 0.91, "Si": 0.0, "Hf": 0.06, "Yb": 0.02, "Ba": 0.0}, "lowest_empty_state_shares": {"O": 0.47, "Si": 0.34, "Hf": 0.03, "Yb": 0.14, "Ba": 0.01}, "threshold_shift_V": -1.7, "largest_force_left_eV_per_angstrom": 0.3, "dopants": {"Ba": {"effective_coordination_number": 5.34, "oxygen_bond_angstrom": 2.702, "share_of_its_oxygens_on_Si": 0.67, "share_of_its_oxygens_on_Hf": 0.58}, "Yb": {"effective_coordination_number": 5.15, "oxygen_bond_angstrom": 2.188, "share_of_its_oxygens_on_Si": 0.38, "share_of_its_oxygens_on_Hf": 0.77}}, "Si_O_Si_bridges": 41, "oxygens_on_one_Si": 14, "O_O_bonds": 0}, "structure_from_the_learned_potentials": {"cell_angstrom": [10.5, 10.5, 29.0], "elements": "O O Si O O O O O O O Si O O O Si Si O O Si Si O O Si Si O O Si O Si Si O Si Si Si Si Si O Si Si O Si O Si O O O O O Si O O O O O O Si O O O O O O O Si O O Si O O O O O Hf O O Hf O O O O O Hf Hf Hf O Hf O O O O Hf O O O Hf O O Hf Hf O O O O O O O Hf O O O Hf Hf Hf O O O O O O O O Hf O O O Hf Hf Hf O Hf O Hf O O Hf O O O O Hf Hf Hf O O O Yb O O O O O Ba O Yb Yb O Yb Yb O O O Yb Ba", "tags": "0101110100101101000010010111110001110000000001010000111101111101111110002112122122111122222122111122112112122111211221212211211212222112112212211111111111111111111", "positions_angstrom": [[8.918, 8.432, 8.182], [0.241, 4.059, 14.361], [9.775, 1.052, 6.948], [7.451, 9.71, 9.897], [9.636, 9.728, 14.197], [3.479, 9.79, 9.635], [4.837, 8.443, 7.779], [8.745, 1.714, 13.318], [6.283, 1.078, 8.395], [0.777, 1.049, 6.36], [7.069, 5.705, 13.999], [5.702, 6.305, 5.351], [0.47, 0.39, 10.856], [4.427, 6.8, 9.661], [7.134, 6.383, 6.223], [3.588, 3.527, 16.689], [3.78, 4.45, 5.096], [2.109, 9.531, 5.236], [1.842, 8.138, 6.077], [5.511, 2.351, 7.75], [2.896, 0.646, 11.791], [2.535, 3.349, 7.05], [4.111, 5.93, 5.747], [8.47, 3.29, 10.148], [6.579, 3.515, 7.527], [9.713, 1.306, 15.707], [0.278, 1.57, 9.809], [5.483, 4.822, 10.592], [1.39, 0.133, 12.174], [8.316, 8.303, 9.735], [4.159, 5.885, 7.371], [8.142, 3.76, 7.249], [2.794, 3.078, 8.619], [9.84, 0.858, 14.154], [3.934, 5.412, 10.363], [4.494, 6.161, 15.551], [8.94, 2.442, 6.648], [2.239, 0.499, 5.934], [9.228, 8.556, 6.591], [8.087, 7.658, 5.821], [5.133, 6.892, 8.214], [8.111, 5.044, 6.224], [3.501, 2.99, 5.785], [4.367, 2.756, 8.818], [4.866, 2.257, 6.275], [0.788, 1.125, 13.331], [2.849, 6.98, 5.428], [8.014, 4.498, 11.187], [3.508, 9.333, 8.109], [3.264, 0.193, 7.215], [6.653, 6.576, 7.766], [2.259, 8.384, 7.646], [9.974, 2.806, 10.591], [7.316, 6.966, 10.136], [3.155, 5.823, 11.712], [4.022, 10.134, 11.129], [0.204, 7.961, 6.134], [2.862, 4.452, 9.578], [5.434, 0.457, 10.947], [7.125, 4.084, 14.048], [7.145, 2.408, 18.383], [3.436, 4.471, 17.975], [8.663, 4.085, 8.76], [6.688, 0.63, 9.907], [9.398, 8.203, 10.897], [7.538, 1.982, 10.35], [6.798, 5.716, 11.057], [1.697, 2.124, 9.276], [8.734, 3.027, 20.445], [9.102, 10.183, 6.339], [2.8, 1.732, 5.003], [9.939, 0.973, 8.568], [10.439, 8.07, 23.57], [3.805, 10.478, 18.008], [4.061, 6.892, 16.905], [6.938, 2.822, 23.573], [9.225, 4.889, 16.46], [1.691, 4.116, 23.945], [3.438, 1.347, 22.183], [2.006, 8.36, 19.045], [10.437, 9.322, 21.987], [3.438, 2.821, 23.571], [3.406, 0.626, 15.873], [10.363, 8.852, 19.771], [9.375, 7.563, 15.827], [0.219, 9.098, 16.123], [8.689, 1.677, 23.997], [3.438, 6.598, 22.185], [6.94, 6.597, 22.185], [8.687, 9.366, 23.945], [8.689, 5.485, 22.472], [9.243, 0.315, 20.178], [10.439, 6.6, 22.181], [1.687, 1.675, 23.995], [5.409, 1.281, 18.634], [5.376, 5.505, 20.386], [1.534, 0.042, 20.391], [1.958, 6.488, 18.173], [3.439, 8.071, 23.572], [5.188, 1.675, 23.996], [7.873, 5.539, 19.592], [4.134, 4.538, 15.497], [10.438, 1.348, 22.184], [5.01, 0.303, 20.356], [4.908, 9.908, 15.576], [5.189, 6.925, 23.997], [2.721, 7.465, 12.811], [6.938, 9.321, 21.988], [10.438, 4.072, 21.99], [6.651, 10.405, 17.805], [6.614, 7.271, 19.921], [10.477, 2.163, 20.191], [6.94, 8.07, 23.572], [10.034, 9.621, 17.898], [1.237, 5.098, 16.821], [5.184, 4.116, 23.945], [8.685, 4.117, 23.947], [4.884, 8.265, 19.497], [6.939, 1.348, 22.185], [5.08, 2.93, 19.821], [8.691, 6.925, 23.997], [5.188, 0.235, 22.472], [1.37, 7.517, 16.296], [1.737, 10.197, 15.509], [3.438, 4.071, 21.987], [3.344, 4.029, 19.937], [6.999, 3.789, 19.9], [1.687, 0.235, 22.47], [6.82, 7.371, 17.947], [5.188, 5.485, 22.473], [5.188, 9.365, 23.945], [8.687, 0.236, 22.472], [6.938, 4.07, 21.989], [4.032, 8.801, 12.008], [3.346, 9.607, 19.838], [1.686, 9.366, 23.943], [2.298, 2.666, 16.189], [2.129, 5.641, 20.076], [3.439, 9.32, 21.988], [10.439, 2.821, 23.573], [0.124, 5.998, 15.379], [1.688, 5.486, 22.473], [1.687, 6.925, 23.997], [8.513, 8.109, 19.976], [6.459, 6.227, 12.549], [9.038, 3.815, 13.215], [8.672, 6.098, 13.748], [10.192, 2.15, 18.261], [0.888, 6.741, 13.503], [0.045, 6.955, 18.737], [3.7, 6.798, 14.301], [6.41, 1.472, 14.729], [1.846, 2.82, 19.993], [0.171, 3.189, 16.529], [8.722, 6.47, 17.802], [6.118, 6.302, 15.178], [9.77, 7.982, 12.924], [8.579, 0.74, 18.181], [1.314, 9.065, 12.513], [4.649, 2.292, 16.928], [3.996, 1.643, 14.286], [5.293, 8.715, 17.319], [2.638, 3.397, 13.376]]}, "structure_after_r2SCAN": {"cell_angstrom": [10.5, 10.5, 29.0], "elements": "O O Si O O O O O O O Si O O O Si Si O O Si Si O O Si Si O O Si O Si Si O Si Si Si Si Si O Si Si O Si O Si O O O O O Si O O O O O O Si O O O O O O O Si O O Si O O O O O Hf O O Hf O O O O O Hf Hf Hf O Hf O O O O Hf O O O Hf O O Hf Hf O O O O O O O Hf O O O Hf Hf Hf O O O O O O O O Hf O O O Hf Hf Hf O Hf O Hf O O Hf O O O O Hf Hf Hf O O O Yb O O O O O Ba O Yb Yb O Yb Yb O O O Yb Ba", "tags": "0101110100101101000010010111110001110000000001010000111101111101111110002112122122111122222122111122112112122111211221212211211212222112112212211111111111111111111", "positions_angstrom": [[8.918, 8.432, 8.182], [0.735, 4.261, 14.378], [9.775, 1.052, 6.948], [7.546, 9.735, 9.877], [9.959, 10.028, 14.18], [3.529, 9.8, 9.628], [4.837, 8.443, 7.779], [9.147, 2.064, 13.377], [6.283, 1.078, 8.395], [0.777, 1.049, 6.36], [7.256, 5.872, 13.928], [5.702, 6.305, 5.351], [0.593, 0.419, 10.892], [4.436, 6.803, 9.655], [7.134, 6.383, 6.223], [4.167, 3.726, 16.679], [3.78, 4.45, 5.096], [2.109, 9.531, 5.236], [1.842, 8.138, 6.077], [5.511, 2.351, 7.75], [3.091, 0.719, 11.743], [2.535, 3.349, 7.05], [4.111, 5.93, 5.747], [8.552, 3.311, 10.178], [6.579, 3.515, 7.527], [10.214, 1.556, 15.735], [0.315, 1.552, 9.807], [5.596, 4.816, 10.456], [1.599, 0.224, 12.17], [8.411, 8.323, 9.788], [4.159, 5.885, 7.371], [8.142, 3.76, 7.249], [2.794, 3.078, 8.619], [10.217, 1.142, 14.165], [4.022, 5.384, 10.348], [4.82, 6.398, 15.538], [8.94, 2.442, 6.648], [2.239, 0.499, 5.934], [9.228, 8.556, 6.591], [8.087, 7.658, 5.821], [5.133, 6.892, 8.214], [8.111, 5.044, 6.224], [3.501, 2.99, 5.785], [4.367, 2.756, 8.818], [4.866, 2.257, 6.275], [1.138, 1.315, 13.296], [2.849, 6.98, 5.428], [8.114, 4.515, 11.213], [3.508, 9.333, 8.109], [3.264, 0.193, 7.215], [6.653, 6.576, 7.766], [2.259, 8.384, 7.646], [10.068, 2.831, 10.539], [7.413, 6.978, 10.16], [3.357, 5.799, 11.754], [4.165, 10.164, 11.088], [0.204, 7.961, 6.134], [2.896, 4.452, 9.59], [5.544, 0.495, 10.903], [7.515, 4.293, 14.21], [7.869, 2.562, 18.344], [4.156, 4.679, 17.966], [8.663, 4.085, 8.76], [6.789, 0.65, 9.882], [9.484, 8.276, 10.966], [7.633, 1.991, 10.326], [6.889, 5.698, 11.034], [1.725, 2.086, 9.232], [9.602, 3.126, 20.338], [9.102, 10.183, 6.339], [2.8, 1.732, 5.003], [9.939, 0.973, 8.568], [11.234, 8.332, 23.543], [4.467, 10.684, 18.004], [4.514, 7.149, 16.925], [7.734, 3.084, 23.546], [9.928, 5.207, 16.462], [2.487, 4.378, 23.917], [4.234, 1.609, 22.156], [2.623, 8.595, 19.167], [11.232, 9.584, 21.96], [4.234, 3.083, 23.544], [3.957, 0.778, 15.898], [11.0, 8.991, 19.781], [10.013, 7.771, 15.452], [0.727, 9.334, 16.027], [9.484, 1.939, 23.97], [4.234, 6.86, 22.158], [7.735, 6.859, 22.157], [9.482, 9.628, 23.918], [9.484, 5.747, 22.445], [10.014, 0.421, 20.148], [11.235, 6.862, 22.154], [2.483, 1.937, 23.968], [6.085, 1.516, 18.596], [6.06, 5.762, 20.378], [2.331, 0.442, 20.371], [2.607, 6.715, 18.231], [4.234, 8.333, 23.545], [5.984, 1.937, 23.969], [8.519, 5.676, 19.416], [4.595, 4.754, 15.457], [11.233, 1.61, 22.157], [5.748, 0.532, 20.31], [5.401, 10.019, 15.556], [5.985, 7.187, 23.97], [2.964, 7.51, 12.77], [7.733, 9.583, 21.961], [11.233, 4.334, 21.963], [7.285, 10.645, 17.676], [7.25, 7.408, 19.854], [11.41, 2.252, 20.114], [7.735, 8.332, 23.544], [10.54, 9.628, 17.838], [1.969, 5.302, 16.816], [5.98, 4.378, 23.918], [9.48, 4.379, 23.92], [5.567, 8.481, 19.468], [7.734, 1.61, 22.158], [5.886, 3.168, 19.798], [9.486, 7.187, 23.97], [5.984, 0.497, 22.445], [1.858, 7.78, 16.362], [2.252, 10.429, 15.481], [4.234, 4.333, 21.96], [4.19, 4.327, 19.925], [7.863, 3.894, 19.894], [2.483, 0.497, 22.442], [7.457, 7.582, 17.888], [5.984, 5.747, 22.445], [5.983, 9.627, 23.918], [9.482, 0.498, 22.445], [7.734, 4.332, 21.962], [4.239, 8.823, 11.949], [4.061, 9.831, 19.84], [2.482, 9.628, 23.916], [2.873, 2.83, 16.23], [2.912, 5.901, 20.08], [4.234, 9.582, 21.96], [11.234, 3.083, 23.546], [0.846, 6.201, 15.395], [2.483, 5.748, 22.445], [2.483, 7.187, 23.97], [9.185, 8.204, 19.94], [6.406, 6.104, 12.519], [9.429, 4.171, 13.316], [8.764, 6.37, 13.49], [11.017, 2.176, 18.205], [1.157, 6.814, 13.391], [0.721, 7.084, 18.792], [3.853, 6.954, 14.357], [6.971, 1.65, 14.901], [2.661, 3.129, 19.933], [0.782, 3.413, 16.541], [9.403, 6.78, 17.792], [6.397, 6.634, 15.083], [9.997, 8.132, 13.05], [9.269, 0.914, 18.195], [1.566, 9.162, 12.559], [5.252, 2.499, 16.915], [4.546, 1.785, 14.322], [5.934, 8.925, 17.292], [3.092, 3.405, 13.368]]}, "run_times": ["melt and quench of 2 cells with the learned potential PET-MAD, 64 runs (163 atoms): 3,443 to 9,035 s each on 4 vCPUs (AMD EPYC, Intel Xeon).", "r²SCAN relaxation in VASP, 128 runs (163 atoms): 1,469 to 5,126 s each on 16 vCPUs (AMD EPYC, Intel Xeon).", "HSE06 single point in VASP, 4 runs (163 atoms): 1,320 to 2,649 s each on 16 vCPUs (AMD EPYC, Intel Xeon)."]}